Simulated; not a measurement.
{"formula": "Al(SH)S", "space_group": "Cmc2_1", "property": "electric field gradients and quadrupole couplings", "method": {"name": "r²SCAN+rVV10", "program": "dft", "known_error": "In our tests on 74 crystals, 83 quadrupole couplings of various elements lay typically 10% from the measured ones, and within 25% four times in five, though small ones can be far off."}, "notes": ["The gradients are for atoms at rest. Vzz is the tensor's principal value of largest size. A coupling is the size of eQVzz/h, for the isotope's tabulated quadrupole moment Q (Stone, IAEA, INDC(NDS)-0833, 2021). A site's number counts its element's sites in the structure's order.", "Our tests had no ²H.", "The remaining notes are on the crystal's structure and ground state.", "The gap in r²SCAN+rVV10 is typically 20 to 30% too narrow, by our tests."], "values": {"sites": {"Al": {"Vzz_1e21_V_per_m2": 1.55, "asymmetry": 0.06, "Vzz_axis": "along c (towards a neighbouring S)", "isotope": "27Al", "quadrupole_coupling_size_MHz": 5.49, "highest_NQR_line_MHz": 1.64}, "H": {"Vzz_1e21_V_per_m2": 2.12, "asymmetry": 0.03, "isotope": "2H", "quadrupole_coupling_size_MHz": 0.146, "highest_NQR_line_MHz": 0.111}, "S1": {"Vzz_1e21_V_per_m2": 2.99, "asymmetry": 0.41, "isotope": "33S", "quadrupole_coupling_size_MHz": 5.02, "highest_NQR_line_MHz": 2.58}, "S2": {"Vzz_1e21_V_per_m2": 14.1, "asymmetry": 0.34, "isotope": "33S", "quadrupole_coupling_size_MHz": 23.6, "highest_NQR_line_MHz": 12.0}}}, "structure": {"cell": {"a": 3.456, "b": 16.533, "c": 4.846}, "sites": [["Al", "4a", 0, 0.1908, 0], ["H", "4a", 0, 0.4347, 0.2621], ["S", "4a", 0, 0.2069, 0.502], ["S", "4a", 0, 0.4093, 0.5264]], "relaxed_in": "r²SCAN+rVV10", "starting_structure": "a calculated one, made by putting other elements into a structure from the Materials Project or the Crystallography Open Database and relaxing it with the learned potential PET-OMat"}, "ground_state": {"method": "r²SCAN+rVV10", "program": "dft", "energy_above_hull_meV_per_atom": 15, "magnetic_order": "none"}, "notes_on_the_results": {"notes": ["Among the atoms of Al, Vzz lies along 2 different directions.", "By Löwdin's projections, Al's p orbital along the axis of Vzz holds 0.54 electrons, and the two across it 0.57 each on average. These counts move charge from anions to cations, so they compare only between sites with like neighbours, and to about 0.03 electron. In our tests an imbalance of under 0.2 electron followed the gradient poorly."]}, "run_times": {"this_property": ["r²SCAN+rVV10 single point with electric field gradients (8 atoms, 336 k-points): 15 s on 4 vCPUs (Intel Xeon).", "r²SCAN+rVV10 single point (8 atoms, 336 k-points): 19 s on 4 vCPUs (Intel Xeon).", "Together these used 2.3 vCPU-minutes."]}}